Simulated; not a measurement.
{"formula": "CaNb4O6", "space_group": "P4/mmm", "property": "electric field gradients and quadrupole couplings", "method": {"name": "r²SCAN", "program": "dft", "known_error": "In our tests on 74 crystals, 83 quadrupole couplings of various elements lay typically 10% from the measured ones, and within 25% four times in five, though small ones can be far off."}, "notes": ["The gradients are for atoms at rest. Vzz is the tensor's principal value of largest size. A coupling is the size of eQVzz/h, for the isotope's tabulated quadrupole moment Q (Stone, IAEA, INDC(NDS)-0833, 2021). A site's number counts its element's sites in the structure's order."], "caution": "Some of these results are doubtful; see the notes after them.", "values": {"sites": {"Ca": {"Vzz_1e21_V_per_m2": 0.03}, "Nb1": {"Vzz_1e21_V_per_m2": -16.5, "asymmetry": 0.06, "Vzz_axis": "at right angles to c", "isotope": "93Nb", "quadrupole_coupling_size_MHz": 128, "highest_NQR_line_MHz": 21.3}, "Nb2": {"Vzz_1e21_V_per_m2": -13.0, "asymmetry": 0.0, "Vzz_axis": "along c (towards a neighbouring O)", "isotope": "93Nb", "quadrupole_coupling_size_MHz": 101, "highest_NQR_line_MHz": 16.8}, "O1": {"Vzz_1e21_V_per_m2": -1.14, "asymmetry": 0.0, "isotope": "17O", "quadrupole_coupling_size_MHz": 0.705, "highest_NQR_line_MHz": 0.211}, "O2": {"Vzz_1e21_V_per_m2": 2.5, "asymmetry": 0.0, "isotope": "17O", "quadrupole_coupling_size_MHz": 1.55, "highest_NQR_line_MHz": 0.464}, "O3": {"Vzz_1e21_V_per_m2": -0.53, "asymmetry": 0.45, "isotope": "17O", "quadrupole_coupling_size_MHz": 0.328, "highest_NQR_line_MHz": 0.095}}}, "structure": {"cell": {"a": 4.164, "c": 8.003}, "sites": [["Ca", "1a", 0, 0, 0], ["Nb", "2e", 0, 0.5, 0.5], ["Nb", "2h", 0.5, 0.5, 0.2498], ["O", "1b", 0, 0, 0.5], ["O", "1c", 0.5, 0.5, 0], ["O", "4i", 0, 0.5, 0.2327]], "relaxed_in": "r²SCAN", "starting_structure": "a calculated one from the Alexandria database"}, "ground_state": {"method": "r²SCAN", "program": "dft", "energy_above_hull_meV_per_atom": 94, "magnetic_order": "none"}, "notes_on_the_results": {"notes": ["By Löwdin's projections, Nb1's d orbitals hold 3.93 electrons, and dxy + dx²−y² − (dxz + dyz)/2 − dz² is −0.98, with z along the axis of Vzz; Nb2's d orbitals hold 3.57 electrons, and dxy + dx²−y² − (dxz + dyz)/2 − dz² is −0.51, with z along the axis of Vzz. These counts move charge from anions to cations, so they compare only between sites with like neighbours, and to about 0.03 electron. A positive imbalance makes Vzz more positive, but uneven p orbitals, which aren't counted, often outweigh it.", "At Ca, O1, O2 and O3, a coarser mesh of k-points may change the gradient by up to a quarter, or by 0.04 × 10²¹ V/m² where it is small.", "At Ca the asymmetry comes out as 0.00, and 43Ca's coupling and highest NQR line as 0.032 and 0.007 MHz. Only Vzz is given as a value, and it shows only that the gradient is near zero, since in a metal so small a one may be mostly the k-mesh's noise."]}, "run_times": {"this_property": ["r²SCAN single point with electric field gradients (11 atoms, 1,352 k-points): 9 s on 16 vCPUs (AMD EPYC).", "r²SCAN single point with electric field gradients (11 atoms, 600 k-points): 16 s on 4 vCPUs (AMD EPYC).", "r²SCAN single point (11 atoms, 600 k-points): 34 s on 4 vCPUs (AMD EPYC).", "Together these used 5.7 vCPU-minutes."]}}